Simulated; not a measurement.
{"formula": "Ta3Ru5B2", "space_group": "P4/mbm", "property": "Seebeck coefficient against doping and temperature", "of": {"carriers": "holes"}, "method": {"name": "Boltzmann equation at a constant relaxation time, on r²SCAN's bands with spin–orbit coupling", "program": "The DFT code and BoltzTraP2 26.3.1", "known_error": "In our tests on six undoped semimetals at 300 K, it had the wrong sign in four, and missed the measured coefficients by 9 to 177 μV/K. In later tests with the DFT code on ScAs and WSi₂, whose bands overlap by over 1 eV, it had the right signs, and missed their small coefficients by up to 7 μV/K. Our only test on a doped crystal whose bands overlap by over 0.1 eV in r²SCAN was Cu₃SbSe₄, which is really a semiconductor, and there it missed measured coefficients by up to 340 μV/K. Our checks add no k-points between the lines that a note describes, so a value can occasionally be off by several times what they show, above all where many bands cross near an edge, as in a supercell."}, "notes": ["Each mass is that of one parabolic band with as many holes and the same conductivity or Seebeck coefficient. Those are of the holes alone, and count the undoped crystal's own among them. The Seebeck mass is null where no such band was found.", "While one sign of carrier conducts, the coefficient depends on how the relaxation time changes with energy, and not on its length. The second set of values has scattering in proportion to the density of states, which in doped crystals missed measurements by more, nearly always falling short, and sometimes had the wrong sign. Among undoped semimetals it had the measured sign in CoSi, NbP, NbAs, TaAs and ScAs, but on r²SCAN's bands not in Fe₂VAl.", "Doping only moves the Fermi level in the static crystal's bands, which is crude at 10²¹ per cm³. Phonon drag and polarons are left out, and whether the crystal can be so doped or so heated isn't calculated."], "caution": "Some of these results are doubtful; see the notes after them.", "structure": {"cell": {"a": 9.395, "c": 2.994}, "sites": [["Ta", "2a", 0, 0, 0], ["Ta", "4g", 0.1763, 0.6763, 0], ["Ru", "2c", 0, 0.5, 0.5], ["Ru", "8j", 0.0712, 0.2182, 0.5], ["B", "4g", 0.3787, 0.8787, 0]], "relaxed_in": "r²SCAN", "starting_structure": "a calculated one from the Materials Project"}, "values": {"net_doping_per_cm3": [1e+18, 1e+19, 1e+20, 1e+21], "seebeck_coefficient_microvolt_per_K": {"300 K": [-3, -3, -3, -2], "600 K": [-5, -5, -5, -3], "900 K": [-8, -8, -7, -5]}, "seebeck_coefficient_with_scattering_by_density_of_states_microvolt_per_K": {"300 K": [-8, -8, -8, -19], "600 K": [-17, -18, -18, -27], "900 K": [-18, -18, -20, -30]}, "seebeck_coefficient_by_axis_microvolt_per_K": {"a": {"300 K": [22, 22, 22, 29], "600 K": [47, 48, 49, 57], "900 K": [64, 64, 65, 71]}, "c": {"300 K": [-5, -5, -5, -5], "600 K": [-9, -9, -9, -10], "900 K": [-14, -14, -14, -14]}}, "conductivity_over_relaxation_time_1e18_per_ohm_m_s": {"300 K": [140, 140, 140, 130], "600 K": [140, 140, 140, 130], "900 K": [140, 140, 140, 140]}, "conductivity_over_relaxation_time_by_axis_1e18_per_ohm_m_s": {"a": {"300 K": [15, 15, 15, 20], "600 K": [15, 15, 15, 21], "900 K": [16, 16, 17, 22]}, "c": {"300 K": [390, 390, 380, 360], "600 K": [390, 390, 380, 360], "900 K": [390, 390, 380, 360]}}, "undoped_seebeck_coefficient_microvolt_per_K": {"300 K": -3, "600 K": -5, "900 K": -8}, "undoped_seebeck_coefficient_with_scattering_by_density_of_states_microvolt_per_K": {"300 K": -8, "600 K": -17, "900 K": -18}, "undoped_seebeck_coefficient_by_axis_microvolt_per_K": {"a": {"300 K": 22, "600 K": 47, "900 K": 64}, "c": {"300 K": -5, "600 K": -9, "900 K": -14}}, "undoped_conductivity_over_relaxation_time_1e18_per_ohm_m_s": {"300 K": 140, "600 K": 140, "900 K": 140}, "undoped_conductivity_over_relaxation_time_by_axis_1e18_per_ohm_m_s": {"a": {"300 K": 15, "600 K": 15, "900 K": 16}, "c": {"300 K": 390, "600 K": 390, "900 K": 390}}, "undoped_carriers_of_each_sign_per_cm3": {"300 K": 5.2e+21, "600 K": 5.2e+21, "900 K": 5.3e+21}, "fermi_level_below_the_valence_band_top_eV": {"300 K": [0.77, 0.78, 0.78, 0.88], "600 K": [0.77, 0.77, 0.78, 0.87], "900 K": [0.77, 0.77, 0.78, 0.86]}, "conductivity_mass_in_electron_masses": {"300 K": [3.5, 3.5, 3.5, 3.5], "600 K": [3.5, 3.5, 3.5, 3.4], "900 K": [3.4, 3.4, 3.4, 3.3]}, "seebeck_mass_in_electron_masses": {"300 K": [null, null, null, null], "600 K": [0.3, 0.3, 0.33, 0.87], "900 K": [0.47, 0.47, 0.5, 0.85]}, "overlap_of_these_bands_eV": 1.63}, "ground_state": {"method": "r²SCAN", "program": "dft", "energy_above_hull_meV_per_atom": 0, "magnetic_order": "none"}, "notes_on_the_results": {"notes": ["The undoped crystal's own electrons and holes change the coefficient by 10 μV/K or more up to 10²¹ per cm³ at 300 K, up to 10²¹ at 600 K and up to 10²¹ at 900 K, and the second set's often at heavier doping and lower temperature too. Those values, of which some even have their sign reversed, hang on the overlap, and on giving electrons and holes the same relaxation time. r²SCAN can close a real gap. HSE06 gives these bands no gap.", "The bands have an overlap of 1.63 eV, against an overlap of 1.72 eV without spin–orbit coupling. A narrow gap or an overlap can change much with the method, and these results with it.", "Within 0.3 eV of their top, the valence bands have maxima at a point near k = (0.5, 0.5, 0.3) (2 valleys). Here k is in the reciprocal axes of the conventional cell. Valleys with a barrier of under 15 meV between them count as one. Where two bands cross, the interpolation can make the crossing look like a valley.", "The sums count the calculated bands' states within 1.2 eV of the band edges, with BoltzTraP2's limit on the Fermi function's argument (fd._FD_XMAX) set to 60. For the second set, our script finds the mean squared velocity at each energy in bins of 0.005 meV, on up to eight randomly shifted k-meshes.", "BoltzTraP2 interpolated the bands from 1,696 k-points that symmetry leaves distinct, and misses further points in and around the overlap by about 2 meV. The crystal's lattice planes lie up to 9.4 Å apart, so each k-point near a band edge was put on a line of 12 across the zone, at right angles to those planes. As a check, the sums were repeated with lines of half as many, and on a coarser mesh of the interpolated bands, each time with other random shifts. That changes the given tables of Seebeck coefficients and conductivities by 2% or less, with a coefficient's size taken as at least 86 μV/K and at most 500. Any that it changes by over 5%, or doesn't give, is null, as is an axis's coefficient wherever its conductivity is. So is any mass or power factor that rests on one, or itself changes by over 10%, or whose best doping isn't settled.", "If the real crystal has a gap, even HSE06 may leave it too narrow or closed, since the structure was relaxed without one, which can move the bonds that set it.", "The undoped values hang on the overlap, and the coefficient above all on the assumption that electrons and holes have the same relaxation time.", "The values without an axis are for grains of all orientations side by side. It can conduct under 5% as well in the plane of a and b as it does at best, so the coefficient there is of little use, and a few carriers of the other sign can set it.", "No doping that was calculated gives the coefficient the carriers' own sign, so they have no power factor."]}, "run_times": {"this_property": ["r²SCAN+SOC single point with band energies, 6 runs (20 atoms, 224 k-points): from 45 s (bands at 27 k-points) to 1.7 min (bands at 135 k-points) on 16 vCPUs (AMD EPYC), summing to 8.7 min.", "r²SCAN+SOC single point with band energies, 8 runs (20 atoms, 224 k-points): from 1.9 min (bands at 130 k-points) to 11 min (bands at 131 k-points) on 16 vCPUs (Intel Xeon), summing to 36 min.", "BoltzTraP2, band interpolation and Boltzmann transport, 3 runs (20 atoms, 34 bands): from 93 s (1,696 irreducible k-points) to 2.5 min (1,339 irreducible k-points) on 4 vCPUs, summing to 5.8 min.", "BoltzTraP2, band interpolation and search for valleys (20 atoms, 34 bands, 659 irreducible k-points): 11 s on 4 vCPUs (AMD EPYC).", "Together these used 12 vCPU-hours."]}}